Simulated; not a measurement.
{"fragment": "SiH2Cl", "formula": "SiH2Cl", "covered_by": "iPr-amd*, 2 in the cell, or 1.3 a nm²", "abbreviations": {"iPr-amd": "N,N'-diisopropylacetamidinate, C8H17N2"}, "face": "NiSi(111)", "about": "Part of a network of reactions for the thermal atomic layer deposition of NiSi on itself. The slab was cut from the crystal at rev-vdW-DF2's lattice (a = 5.156, b = 3.364, c = 5.600 Å), and is 8.2 Å thick, with its lowest 57% of atoms held and Ni and Si outermost. In rev-vdW-DF2 it had the lowest surface energy, by only 1 to 3%, of 39 endings of 9 low-index faces that aren't polar, each in its smallest cell, at chemical potentials midway between those of the film's equilibria with its two neighbouring solids. In rev-vdW-DF2's tests of this slab with Cl, CO and an adatom, a finer k-mesh than the energies' moved an energy of adsorption by up to 0.01 eV (0.8%), a wider cell (where the site was the same) by 0.009 eV (0.7%), and more held layers by 0.03 eV (2.3%), where the percentages are of those energies' mean size.", "method": "Plane-wave PAW DFT in our DFT code. rev-vdW-DF2 made the structures and vibrations, from starts that learned potentials proposed, and r²SCAN+rVV10, optB88-vdW and RPBE are single points on those structures. optB88-vdW is close kin to rev-vdW-DF2, so their agreement shows little. RPBE has no dispersion, so it binds large fragments too weakly, to the slab and to each other. A star marks what is adsorbed. Energies are electronic, with no zero-point energy unless they say so. PET-MAD ran with D3 dispersion. The slab is Ni56Si64, with its lowest 68 atoms held, in a cell of 1.54 nm² by 27.5 Å, with a dipole correction. Its k-mesh is 2×2 shifted for structures and 3×3 shifted for energies, which are extrapolated from a Gaussian smearing of 0.2 eV. Each energy had a search for lower electronic states. rev-vdW-DF2's also tested for a magnet, and the other methods have spin only where it found one. In a bond or a structure the slab's atoms are marked (s) and the layer's (l), and z is from the slab's highest atom under the layer alone. Atoms count as bonded within 1.22 times the sum of their covalent radii plus 0.1 Å, and hollows of different stacking aren't told apart. Wavenumbers are with the slab held still, so by the reduced mass the stretch of a bond to one of its atoms is too low, by up to about half where that atom is much the lighter. The layer is held still too, so the stretch of a heavy atom's bond to one of its light atoms can be several times too low. The layer's copies are spectators, and whatever the equation names is added to them. Every structure has that same count, which stay whole on the slab but are arranged anew, and its energy is taken against the layer alone, as its own search arranged it, which needn't be the lowest way. What is added can squeeze the spectators into the rest of a small cell, which can cost more than on a wide face at this coverage. Only a metal atom that is added, bare or in a complex, may bond to spectators, and not if one of its ligands is their like. Any other bond to one counts as another species, and so as another step. Whether such a layer would form, or last at a process's temperature, isn't tested here.", "the_layer_alone_in_rev-vdW-DF2": {"copies_by_their_bonds": {"N to 1 Ni; N to 1 Si": 2}}, "known_errors": ["Against 9 binding energies of H, O and small molecules on Ru, Rh and Ir, derived from measurements, the mean absolute error was 0.33 eV (29% of the mean size) in rev-vdW-DF2, 0.49 (43%) in r²SCAN+rVV10, 0.33 (29%) in optB88-vdW and 0.29 (25%) in RPBE. In rev-vdW-DF2, all of them were too strong. RPBE's error is mostly that of NH₃ and two alkanes, which it binds too weakly or not at all. In rev-vdW-DF2, 7 differences between them of over 0.2 eV (0.61 on average) were 25% off, and 100% had the right sign. So rev-vdW-DF2 missed our pass mark (0.2 eV and 25%, with differences under 50% off and 85% right in sign). Trends between faces are barely tested. No measured case had a halogen, a precursor or a large ligand, or was on Mo or a compound.", "That check is of clean faces. Among spectators only two values were checked, water's binding among O on Ru and CO's barrier to burning among O on Rh (with 0.44 of a layer, against the measured 0.5), and the mean absolute error was 0.18 eV (20% of the mean size) in rev-vdW-DF2, 0.33 (37%) in r²SCAN+rVV10, 0.18 (21%) in optB88-vdW and 0.27 (30%) in RPBE. These are too few for a pass.", "A lower arrangement may exist. A fragment that is no step's reactant has seldom had such a start.", "Of 161 random states and tops on covered faces, a search twice as long from another seed found one lower by over 0.1 eV for 29 (18%), by 1.12 eV at most, and only a higher one for 25. It found one for 1 of the 2 that had none.", "In 14 random cases with no spin in the narrower cells, VASP's r²SCAN+rVV10 gave the saddles' heights over their two ends within 0.008 eV of this program's on average (1.0% of their mean size), and 0.04 eV at worst."], "search": "The learned potential PET-MAD relaxed 64 starts, and then 32 changes to the lowest. Some were set aside, as a spectator broke up (2 starts). Another learned potential relaxed the lowest again. DFT relaxed 4 of the proposed structures.", "reaction": "SiH4(g) + HCl(g) → SiH2Cl* + 1.5 H2(g)", "its_energy_eV": {"covered": {"rev-vdW-DF2": -1.68, "r²SCAN+rVV10": -1.83, "optB88-vdW": -1.78, "RPBE": -0.74, "range": "1.09 eV, 72% of their mean size (0.15 eV without RPBE)", "signs": "agree"}, "clean": {"rev-vdW-DF2": -1.77, "r²SCAN+rVV10": -1.88, "optB88-vdW": -1.83, "RPBE": -1.18}}, "rise_from_the_clean_face_eV": {"rev-vdW-DF2": 0.08, "r²SCAN+rVV10": 0.05, "optB88-vdW": 0.04, "RPBE": 0.44, "range": "0.40 eV, 262% of their mean size (0.04 eV without RPBE)", "signs": "agree"}, "in_rev-vdW-DF2": {"bonded": "Si to 1 Si", "bonded_on_the_clean_face": "Si to 1 Si", "bonds_to_the_slab_Å": {"Si1–Si(s)": [2.35]}, "own_bonds_Å": {"Si1–H2": 1.5, "Si1–H3": 1.5, "Si1–Cl4": 2.11}, "bader_charge_e": -0.22, "bader_charges_e": {"Si1": 1.84, "H2": -0.65, "H3": -0.65, "Cl4": -0.77}, "work_function_eV": {"the_layer_alone": 3.34, "with_it": 3.51}, "wavenumbers_cm-1": "50 68 111 140 285 467 470 660 763 910 2112 2124", "to_the_nearest_spectators_Å": ["Si1–H(l) 2.81", "Cl4–H(l) 2.94"], "structure_Å": "Si1 0.00 0.00 2.29; H2 1.08 -0.97 2.66; H3 -1.16 -0.28 3.20; Cl4 0.75 1.88 2.91; Si(s) -0.34 -0.12 -0.03; H(l) -2.24 1.69 2.21; H(l) 2.45 4.18 3.59"}, "notes": ["Some of the clean face's values are from a cell of another width."], "run_times": ["a search for a fragment's layers with the learned potential PET-MAD (228 atoms): 4,192 s on 16 vCPUs (AMD EPYC).", "anneals by molecular dynamics, and relaxations with a learned potential, and not DFT (174 atoms): 88 s on one shared H100.", "relaxations with a learned potential, and not DFT, 2 runs (174 to 178 atoms): 2 to 4 s each on one shared H100.", "rev-vdW-DF2 relaxation of a slab in our DFT code, 8 runs (174 to 178 atoms): 292 to 1,579 s each on 16 vCPUs (AMD EPYC, Intel Xeon).", "rev-vdW-DF2 single point on a slab in our DFT code, with a search for lower electronic states, 3 runs (174 to 178 atoms): 90 to 1,113 s each on 16 vCPUs (AMD EPYC).", "a search for a fragment's poses with the learned potential PET-MAD (124 atoms): 229 s on 16 vCPUs (Intel Xeon).", "a search for a fragment's poses among spectators with the learned potential PET-MAD (178 atoms): 1,303 s on 16 vCPUs (Intel Xeon).", "r²SCAN+rVV10 single point on a slab in our DFT code, with a search for lower electronic states, 2 runs (174 to 178 atoms): 318 to 541 s each on 16 vCPUs (AMD EPYC).", "optB88-vdW single point on a slab in our DFT code, with a search for lower electronic states, 2 runs (174 to 178 atoms): 124 to 154 s each on 16 vCPUs (AMD EPYC).", "RPBE single point on a slab in our DFT code, with a search for lower electronic states, 2 runs (174 to 178 atoms): 115 to 122 s each on 16 vCPUs (AMD EPYC, Intel Xeon).", "rev-vdW-DF2 force constants of an adsorbate by finite differences in our DFT code (178 atoms): 1,472 s on 16 vCPUs (Intel Xeon)."]}